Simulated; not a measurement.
{"formula": "BeSiAsP", "space_group": "Cc", "property": "point defect", "of": {"defect": "P on As's site"}, "method": {"name": "DD-RSH-CAM supercell at one k-point, with the atoms held where r²SCAN left them after a search in PBEsol, and corrected for its size", "program": "VASP 6.6.1, with our DFT code for the band gap and the permittivities, and pydefect 0.10.1 for the correction", "known_error": "This sort of defect wasn't checked systematically, but donors' levels deeper than 0.1 eV were 0.4 eV from measured ones on average, and anion vacancies' 0.2 eV."}, "notes": ["Charges from +2 to −2 were calculated, in a supercell of 48 atoms whose images lie 9.8 Å apart. There, at one mean-value k-point, away from Γ, VASP relaxed 13 defect structures with PBEsol, and then, with r²SCAN, the best at each charge that the defect held. A relaxation stops, often at its first step in the second functional, once it is predicted to gain under 4 meV more in the first or 8 meV in the second, and that gain is counted. One that runs out of steps may have up to 50 meV left. The size correction (after Kumagai and Oba) uses a static permittivity of 10.1 to 10.5 by axis.", "An electron that might trap itself beside it wasn't sought. Only the nearest neighbours are listed, so longer bonds may be left out.", "The remaining notes are on the crystal's structure and ground state.", "The gap in r²SCAN is typically 20 to 30% too narrow, by our tests."], "structure": {"cell": {"a": 7.39, "b": 7.39, "c": 6.372, "beta": 125.22}, "sites": [["Be", "4a", 0, 0.133, 0], ["Si", "4a", 0.0134, 0.3807, 0.4999], ["As", "4a", 0.1241, 0.1164, 0.7501], ["P", "4a", 0.1392, 0.3685, 0.2499]], "relaxed_in": "r²SCAN", "starting_structure": "a calculated one from the Open Quantum Materials Database"}, "values": {"host_band_gap_eV": 1.76, "stable_charges": [0], "transition_levels": []}, "ground_state": {"method": "r²SCAN", "program": "our DFT code", "energy_above_hull_meV_per_atom": 4, "magnetic_order": "none"}, "notes_on_the_results": {"notes": ["VASP then ran DD-RSH-CAM on one of the defect's structures and on the perfect cell, with the atoms held. Those are the states that were stable in r²SCAN or might become so, and the hybrid hasn't tested any other charge. The valence-band top is the perfect cell's highest level, moved by r²SCAN's step from its k-point to the true top, and the gap of 1.8 eV is DD-RSH-CAM's by our DFT code. DD-RSH-CAM's share of exact exchange falls from 100% at short range to 11% at long range, which is the inverse of the crystal's electronic permittivity, and is half way between at 0.4 Å.", "The defect is neutral at every Fermi level, with no level found in the gap. No positive state was found to be stable in the gap. No negative state was found to be stable in the gap.", "Counting from the valence-band top, the study from r²SCAN's energies, in HSE06's gap of 1.7 eV, has no level in the gap.", "At a charge of 0, it has 2 Be at 2.20 Å and 2 Si at 2.27 Å, where As had 2 Be at 2.25 Å and 2 Si at 2.35 Å."]}, "run_times": {"this_property": ["Our DFT code, r²SCAN DFPT permittivity and Born charges with their ground state (8 atoms, 147 k-points, 686-point k-mesh for the density and further k-points of its own for the field's response): 62 s on 16 vCPUs (AMD EPYC).", "Our DFT code, RPA@r²SCAN dielectric matrix at one q-point with its ground state (8 atoms, 9 k-points, 1,276 empty bands, 150 eV screening cutoff): 39 s on 16 vCPUs (AMD EPYC).", "Our DFT code, DD-RSH-CAM single point (8 atoms, 5×5×5 k-mesh): 55 s on 16 vCPUs (AMD EPYC).", "Our DFT code, DD-RSH-CAM's screened stand-in single point with band energies, 2 runs (8 atoms, 5×5×5 k-mesh): 66 s (bands at 1 k-point) and 75 s (bands at 2 k-points) on 16 vCPUs (AMD EPYC).", "Our DFT code, r²SCAN single point (8 atoms, 75 k-points): 9 s on 4 vCPUs (AMD EPYC).", "Our DFT code, HSE06 single point with band energies, 2 runs (8 atoms, 5×5×5 k-mesh): 47 s (bands at 1 k-point) and 58 s (bands at 2 k-points) on 16 vCPUs (AMD EPYC).", "Our DFT code, r²SCAN single point with band energies (8 atoms, 128 k-points, bands at 4 k-points): 12 s on 4 vCPUs (AMD EPYC).", "Our DFT code, r²SCAN DFPT Γ-point phonons, permittivity and Born charges with their ground state (8 atoms, 147 k-points, 686-point k-mesh for the density and further k-points of its own for the field's response): 75 s on 16 vCPUs (AMD EPYC).", "pydefect, finite-size charge corrections, 12 runs: 2 s each on 4 vCPUs (Intel Xeon), summing to 24 s.", "Its runs, timed or not, include those on the perfect crystal, and the semilocal search for the defect's structures."]}}